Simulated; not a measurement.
{"formula": "GdCrBr6", "space_group": "C2", "property": "band gap", "method": {"name": "HSE06, without phonons or spin–orbit coupling", "program": "dft", "known_error": "In our tests on 44 magnetic insulators of 3d metals, HSE06 missed the measured gap, mostly an edge of absorption, by 0.7 eV on average, and was usually too wide."}, "notes": ["The least direct gap is taken within one spin.", "Excitations within a partly filled d shell can absorb light far below this gap.", "HSE06 with spin–orbit coupling isn't set up here for magnets.", "Coordinates of k are in the reciprocal axes of the conventional cell.", "The remaining notes are on the crystal's structure and ground state.", "r²SCAN+U+rVV10 can choose the wrong magnetic order, or give one to a crystal that really has none."], "caution": "The crystal's structure or ground state is in some doubt; see the notes after the results.", "structure": {"cell": {"a": 6.755, "b": 11.694, "c": 6.614, "beta": 109.77}, "sites": [["Gd", "2a", 0, 0, 0], ["Cr", "2a", 0, 0.3324, 0], ["Br", "4c", 0.2246, 0.3304, 0.763], ["Br", "4c", 0.231, 0.1824, 0.2461], ["Br", "4c", 0.2285, 0.4842, 0.2428]], "relaxed_in": "r²SCAN+U+rVV10 (U = 1 eV on Cr)", "starting_structure": "a calculated one from the Open Quantum Materials Database"}, "values": {"band_gap_eV": 3.03, "gap_type": "indirect", "valence_top_at": "zone-boundary point k = (0, 1, 0)", "conduction_bottom_at": "zone-boundary point k = (0, 1, 0.5)", "least_direct_gap_eV": 3.26, "least_direct_gap_at": "zone-boundary point k = (0.5, 0.5, 0)", "band_gap_with_spin_orbit_eV": null, "sizes_of_the_largest_moments_within_atomic_spheres_μB": {"Gd": 6.98, "Cr": 2.93}}, "ground_state": {"method": "r²SCAN+U+rVV10", "program": "dft", "energy_above_hull_meV_per_atom": 38, "band_gap_eV": 2.12, "magnetic_order": "ferrimagnetic", "kind_of_order_is_decided_in_this_method": false}, "notes_on_the_results": {"notes": ["Both edges belong to the minority spin.", "The remaining notes are on the crystal's structure and ground state.", "The magnetic order is undecided, since the lowest states are too close to rank with confidence.", "The gap depends on the order: in r²SCAN+U+rVV10 and on the same k-points, another state, with opposed spins and no net moment, has a gap that is 0.17 eV wider."]}, "run_times": {"this_property": ["HSE06 single point with band energies (8 atoms, 30 k-points, bands at 7 k-points, spin-polarised): 15 s on 16 vCPUs (AMD EPYC)."]}}